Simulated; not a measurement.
{"formula": "Sc2InSe", "space_group": "P6_3/mmc", "property": "surface energy and work function", "of": {"face": "(1 0 -1 1)", "terminations": ["Sc, with Se at 1.37 Å beneath it as cut", "In, with Sc at 0.59 Å and Se at 1.30 Å beneath it as cut"]}, "method": {"name": "r²SCAN on a slab", "program": "dft", "known_error": "In our r²SCAN tests, work functions were 0.2 eV too low on average and up to 0.7 (37 faces of 16 crystals), and five elements' mean surface energies within 21% of measurement; compounds' are untested."}, "notes": ["The surface stress is rough: in our test on one face of a metal, it went from 0.8 to 1.9 N/m with the mesh and the thickness.", "The cut isn't flat, but goes round some atoms.", "The cut breaks 13.9 Sc–Sc (3.69 Å), 8.7 Sc–In (3.06 Å) and 6.9 Sc–Se (2.67 Å) bonds per nm², besides 6.9 In–In (3.69 Å) contacts, for the two new faces together.", "The slab's two sides differ, so its energy and stress are their means, and any pair of numbers is in the order of the terminations.", "The slab is bare and stoichiometric. A learned potential (PET-OMat) chose its cut and starting positions, from which r²SCAN relaxed it, with its middle held. A reconstruction may have been missed, and no other thickness was tried."], "caution": "Some of these results are doubtful; see the notes after them.", "values": {"mean_surface_energy_J_per_m2": 0.91, "work_function_eV": [2.97, 3.4], "mean_tensile_surface_stress_averaged_over_directions_N_per_m": 0.1, "outer_atoms_move_out_from_slab_middle_A": [{"Sc": -0.55}, {"In": -1.01}]}, "structure": {"cell": {"a": 3.691, "c": 15.27}, "sites": [["Sc", "4f", "1/3", "2/3", 0.6059], ["In", "2c", "1/3", "2/3", 0.25], ["Se", "2a", 0, 0, 0]], "relaxed_in": "r²SCAN", "starting_structure": "a calculated one from the Alexandria database", "slab": {"atoms": 32, "thickness_A": 12.5, "surface_cell": {"a": 3.69, "b": 15.71, "gamma": 83.3}}}, "ground_state": {"method": "r²SCAN", "program": "dft", "energy_above_hull_meV_per_atom": 62, "magnetic_order": "none"}, "notes_on_the_results": {"notes": ["Relaxing moves In atoms by up to 1.1 Å, so the values are of a face that has rearranged, and may no longer end as it was cut.", "Another cut of this face gives 0.85 J/m²."]}, "run_times": {"this_property": ["The learned potential PET-OMat, first guess at the structure, which DFT may not use (8 atoms): 8 s on 4 vCPUs (Intel Xeon).", "The learned potential PET-OMat, screening and relaxations of candidate slabs, 3 runs (at most 112 atoms): from 24 s (1 face) to 4.2 min (13 faces) on 16 vCPUs, summing to 6.6 min.", "r²SCAN relaxation in a fixed cell, 4 runs (cell with vacuum): from 17 s (16 atoms, 60 k-points, 5 steps) to 3.7 min (64 atoms, 15 k-points, 6 steps) on 16 vCPUs, summing to 7.0 min.", "r²SCAN relaxation in a fixed cell (8 atoms, 100 k-points, cell with vacuum, 4 steps): 52 s on 4 vCPUs (Intel Xeon).", "r²SCAN single point, 6 runs: from 26 s (16 atoms, 135 k-points, cell with vacuum) to 4.0 min (64 atoms, 32 k-points, cell with vacuum) on 16 vCPUs, summing to 12 min.", "r²SCAN single point, 4 runs (8 atoms): from 16 s (1,125 k-points) to 1.8 min (1,260 k-points) on 4 vCPUs (Intel Xeon), summing to 3.8 min.", "Together these used 7.2 vCPU-hours.", "These runs were for 5 cuts of its faces together."]}}